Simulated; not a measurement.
{"formula": "Cu2CdSiS4", "space_group": "Pmn2_1", "property": "a calculation that gave no result", "of": "the paramagnet's gap, local moments and mass enhancement, from its d electrons' repulsion", "method": {"name": "DFT+DMFT, starting from the crystal as relaxed in r²SCAN", "program": "Quantum ESPRESSO 7.5", "settings": {"double_counting": "fixed", "bands": "pbesol", "kelvin": 600, "anion_u": true}, "in_general": "Dynamical mean-field theory solves open d shells' density–density repulsion by quantum Monte Carlo, without magnetic order, spin–orbit coupling or correlations between atoms. It starts from DFT, with a fixed U lowering anions' p levels. U is from linear response (±0.5 eV), and J 70% of the atom's. Gaps are mostly within 1 eV of measurement (Fe₂O₃'s is nearly doubled), γ within about threefold. Some Mott insulators stay metallic. This calculation starts from PBEsol's bands. In our tests its gaps on r²SCAN's and PBEsol's bands differed by up to about 0.8 eV, either way. On r²SCAN's its γ was lower in 9 of 10 metals, typically by 15%, and so further below measurement in 8. On r²SCAN's bands over a third of the high-spin oxides of Mn, Fe and Co didn't settle, and so got no values. On PBEsol's, the fluoride MnF₂'s gap is 2 to 4 eV too narrow. Quantum ESPRESSO gives the bands and U. TRIQS gives the orbitals and lattice sums, and w2dynamics the Monte Carlo, which TRIQS repeats. Our own scripts run the loop, fit the self-energy, and derive gaps, masses and γ."}, "notes": ["Its times may leave out other runs that it had begun."], "structure": {"cell": {"a": 7.611, "b": 6.44, "c": 6.239}, "sites": [["Cu", "4b", 0.2484, 0.1752, 0], ["Cd", "2a", 0, 0.3468, 0.4969], ["Si", "2a", 0, 0.6809, 0.9934], ["S", "2a", 0, 0.359, 0.9042], ["S", "2a", 0, 0.7086, 0.3361], ["S", "4b", 0.2238, 0.8405, 0.8653]], "relaxed_in": "r²SCAN", "starting_structure": "a calculated one from the Materials Project"}, "notes_on_the_results": {"notes": ["In PBEsol without spin, the d shell of Cu has under 0.25 states in the nearest 1.5 eV of the filled bands or of the empty ones. That is this method's cut-off, so it finds no open shell to correlate."]}, "run_times": {"this_calculation": ["Quantum ESPRESSO, PBEsol ground state with its orbital projections (16 atoms): 29 s on 16 vCPUs (Intel Xeon)."]}}